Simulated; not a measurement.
{"formula": "Rb2KMnCl6", "space_group": "P2_1/c", "property": "relaxed structure and formation energy", "method": {"name": "r²SCAN+U+rVV10 (U = 1.7 eV on Mn)", "program": "dft", "known_error": "On oxides and halides with a U in our tests, it missed measured formation enthalpies by 0.03 eV per atom and volumes by 2% on average. Its competing phases and elements may have used any of our builds. Put on one zero, their energies agreed within 0.13 meV per atom in nine of ten, but about one magnetic run in fifty ended in another state."}, "notes": ["A learned potential took the relaxation's first steps, and DFT finished it. No distortion of lower symmetry was looked for, except any that an order of spins or orbitals brings, so the crystal may be unstable against one.", "The hull is built from a list of measured and predicted phases of these elements, in the same method. Most of those were relaxed by a learned potential and then loosely by DFT, which in a few left the potential's cell as it was.", "The energies of the metals with a U, and of O₂, F₂ and Cl₂, each have a shift that is fitted to measured formation enthalpies.", "A label such as Cl1 counts that element's sites, in the structure's order.", "The formation energy is relative to bcc Rb, bcc K, Mn's fitted energy and Cl₂'s fitted energy.", "Our list of phases has no other structure of this formula, so none was compared.", "In our tests on five chlorides and bromides, the gap in r²SCAN with a U was up to 1.5 eV too narrow.", "r²SCAN+U+rVV10 can choose the wrong magnetic order, or give one to a crystal that really has none."], "caution": "Some of these results are doubtful; see the notes after them.", "values": {"formation_energy_eV_per_atom": -1.874, "energy_above_hull_meV_per_atom": 34, "band_gap_eV": 0.57, "gap_is_direct": false, "least_direct_gap_eV": 0.64, "density_g_per_cm3": 2.73, "volume_Å3_per_atom": 29.03, "magnetic_order": "ferromagnetic", "kind_of_order_is_decided_in_this_method": false, "net_moment_μB_per_formula_unit": 4.0, "dimensions_of_bonding": 3, "is_polar": false, "nearest_neighbours_Å": {"Mn–Cl": 2.31, "K–Cl": 2.93, "Rb–Cl": 3.27}, "neighbours": {"Rb": "8 Cl at 3.27 to 3.59 Å [1 more Cl at 4.05 Å]", "K": "6 Cl (2 at 2.93, 2 at 2.99 and 2 at 3.11 Å) [KCl₆ octahedron]", "Mn": "6 Cl (2 at 2.31, 2 at 2.36 and 2 at 2.56 Å) [MnCl₆ octahedron, uneven bonds]", "Cl1": "1 Mn at 2.31 Å, 1 K at 2.99 Å and 2 Rb at 3.31 and 3.34 Å", "Cl2": "1 Mn at 2.36 Å, 1 K at 3.11 Å and 3 Rb (1 at 3.28, 1 at 3.48 and 1 at 3.59 Å)", "Cl3": "1 Mn at 2.56 Å, 1 K at 2.93 Å and 3 Rb (1 at 3.27, 1 at 3.46 and 1 at 3.54 Å)"}, "lowest_mixture_of_other_formulas": [{"formula": "Rb2MnCl6", "space_group": "Fm-3m", "share_of_atoms": 0.45, "formation_energy_eV_per_atom": -1.671, "structure_is_from": "the Materials Project"}, {"formula": "Rb2MnCl4", "space_group": "I4/mmm", "share_of_atoms": 0.35, "formation_energy_eV_per_atom": -2.027, "structure_is_from": "the Materials Project"}, {"formula": "KCl", "space_group": "Fm-3m", "share_of_atoms": 0.2, "formation_energy_eV_per_atom": -2.232, "structure_is_from": "the Materials Project"}], "energy_above_that_mixture_meV_per_atom": 34}, "structure": {"cell": {"a": 7.214, "b": 7.777, "c": 12.622, "beta": 124.91}, "sites": [["Rb", "4e", 0.2794, 0.07, 0.755], ["K", "2a", 0, 0, 0], ["Mn", "2d", 0.5, 0, 0.5], ["Cl", "4e", 0.2089, 0.0165, 0.2834], ["Cl", "4e", 0.2652, 0.6652, 0.0345], ["Cl", "4e", 0.3659, 0.222, 0.0443]], "relaxed_in": "r²SCAN+U+rVV10 (U = 1.7 eV on Mn)", "before_relaxation": {"source": "a calculated one from the Alexandria database", "space_group": "P2_1/c", "cell": {"a": 7.463, "b": 7.942, "c": 12.878, "beta": 124.97}, "sites": [["Rb", "4e", 0.2794, 0.0669, 0.757], ["K", "2a", 0, 0, 0], ["Mn", "2d", 0.5, 0, 0.5], ["Cl", "4e", 0.2107, 0.0194, 0.2893], ["Cl", "4e", 0.2836, 0.6631, 0.0374], ["Cl", "4e", 0.366, 0.2229, 0.0492]]}}, "notes_on_the_results": {"notes": ["The magnetic order is undecided, since the lowest states are too close to rank with confidence. The spins lie 7.2 Å or more apart and hardly couple, so they would be paramagnetic at all but the lowest temperatures.", "Occupations of the d shells' natural orbitals, out of 1 for each spin, with U = 1.7 eV on Mn: Mn, majority 1.00 × 3, 0.99, 0.59 and minority 0.23, 0.16, 0.06, 0.05 × 2.", "The electrons with a U may settle in several states, and this is the lowest that a search found in this cell.", "The band gap is indirect, from the zone-boundary point k = (0.5, 0, −1) to Γ. Both edges of the gap belong to the majority spin. The least direct gap within one spin lies at a point near k = (0.2, 0.16, −0.2). Here k is in the reciprocal axes of the conventional cell."]}, "run_times": {"relaxation_and_ground_state": ["The learned potential PET-OMat, first guess at the structure, which DFT may not use (20 atoms): 10 s on 4 vCPUs (AMD EPYC).", "r²SCAN+U+rVV10 single point, 13 runs (spin-polarised): from 8 s (20 atoms, 18 k-points) to 38 s (40 atoms, 36 k-points) on 16 vCPUs, summing to 4.6 min.", "r²SCAN+U+rVV10 single point, 2 runs (20 atoms, 12 k-points, spin-polarised, light settings): 12 s each on 4 vCPUs (AMD EPYC).", "r²SCAN+U+rVV10 search for the lowest filling of the orbitals, 2 runs (20 atoms, 4 k-points, spin-polarised, light settings): 24 to 53 s each on 4 vCPUs.", "r²SCAN+U+rVV10 relaxation (20 atoms, 36 k-points, spin-polarised, 7 steps): 46 s on 16 vCPUs (Intel Xeon).", "r²SCAN+U+rVV10 single point with band energies, 2 runs (20 atoms, 72 k-points, spin-polarised): 58 s (bands at 50 k-points) and 61 s (bands at 96 k-points) on 16 vCPUs (Intel Xeon).", "Together these used 2.1 vCPU-hours."]}}